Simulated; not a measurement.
{"formula": "Ra3Ta2VO9", "space_group": "P-3m1", "property": "band gap", "method": {"name": "HSE06, without phonons or spin–orbit coupling, but for the values that name the coupling", "program": "dft", "known_error": "In our tests on seven magnetic oxides of Ti or V, HSE06's gap was 0.9 to 2.2 eV wider than the measured one."}, "notes": ["Whether the gap is direct is judged in the zone of the magnetic cell, which is twice as large as the crystal's primitive cell and folds its bands.", "HSE06 can hold up moments and open a false gap in a compound that is really a metal, as many with one d electron or a mixed valence are.", "That is with the moments along c, and is only an estimate, since a magnet's band edges may be other states in the two methods.", "The remaining notes are on the crystal's structure and ground state.", "Nearly all the compounds of Ra from which the hull is built are copies of like elements' compounds, so a missing competing phase is likelier than usual.", "r²SCAN+U can choose the wrong magnetic order, or give one to a crystal that really has none."], "caution": "The crystal's structure or ground state is in some doubt; see the notes after the results.", "values": {"band_gap_eV": 2.32, "gap_type": "indirect", "least_direct_gap_eV": 2.52, "band_gap_with_spin_orbit_eV": 2.27, "sizes_of_the_largest_moments_within_atomic_spheres_μB": {"V": 2.22}}, "structure": {"cell": {"a": 5.862, "c": 7.207}, "sites": [["Ra", "1a", 0, 0, 0], ["Ra", "2d", "1/3", "2/3", 0.3369], ["Ta", "2d", "1/3", "2/3", 0.8256], ["V", "1b", 0, 0, 0.5], ["O", "3e", 0.5, 0, 0], ["O", "6i", 0.1737, 0.8263, 0.6778]], "relaxed_in": "r²SCAN+U (U = 1 eV on V)", "starting_structure": "a guess, made by putting other elements into another crystal's structure, with its cell estimated from like compounds, by learned potentials and a fit to DFT's volumes"}, "ground_state": {"method": "r²SCAN+U", "program": "dft", "energy_above_hull_meV_per_atom": 0, "band_gap_eV": 1.62, "band_gap_with_spin_orbit_eV": 1.58, "magnetic_order": "antiferromagnetic"}, "notes_on_the_results": {"notes": ["The gap with spin–orbit coupling is HSE06's, less the 0.05 eV that the coupling takes from the gap in r²SCAN+U on this structure.", "The remaining notes are on the crystal's structure and ground state.", "The lowest calculated mixture of competing phases rests on the fitted energy of V, with which that metal's compounds are usually off by 0.1 eV for each of its atoms, and seldom by over 0.3. Alloys and other metal-rich compounds of V are left out in r²SCAN+U, and one of them might lower the mixture.", "A non-collinear magnetic order, of which none was calculated, is likely to be lower."]}, "run_times": {"this_property": ["HSE06 single point with band energies (30 atoms, 12 k-points, bands at 3 k-points, spin-polarised): 61 s on 32 vCPUs (Intel Xeon)."]}}